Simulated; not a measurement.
{"formula": "CoNb2O6", "space_group": "C2/m", "property": "orbital make-up of the electronic states", "method": {"name": "r²SCAN+U (U = 2.3 eV on Co), with Löwdin's projections of the states", "program": "our DFT code", "known_error": "In our tests on eleven compounds of Cr to Ni, VASP's U, which acts on other orbitals than our DFT code's, gave the d states 1 to 9 points more of the valence edge, in one made the lowest empty state another band's, and moved the d states' centre up by up to 0.4 eV and the anion's p down by up to 0.6 in the five where those were compared, while another choice of orbitals often changes a share by 10 to 60% of itself."}, "notes": ["Our DFT code projects the states on free atoms' orbitals, made orthogonal by Löwdin's method, and our own script averages over energy, so counts and shares are approximate.", "A shell's centre is the mean energy of the middle 80% of its filled states, over all its element's atoms, and its marks are the means around their 10% and 90% points. Its count includes its share of the bonds, so a formally empty shell has one too.", "What a shell has below the lowest energy that is counted, as in the 2s bands of N, O and F, is left out, so its count can be short.", "Energies are from the valence-band top, and states are counted down to −12 eV. A shell may have gaps between its marks, so its centre is a mean and needn't be a level. Weight in a distant band can pull a mark far out, and the centre too.", "The U lowers the filled states of the shell that it acts on and raises the empty ones, so these figures depend on its size.", "The shares of the highest filled and the lowest empty state are means over any states that are degenerate with them. Those within 0.3 eV can differ, since a flatter band nearby can outweigh that state.", "The rest of the states lies in shells that aren't named, such as most elements' outer s, or in no orbital, as between the atoms. Most metals' empty p shells aren't projected on, so their neighbours' counts and shares take in part of that weight.", "The remaining notes are on the crystal's structure and ground state.", "In our tests on oxides, the gap in r²SCAN with a U missed measured ones by 0.5 eV on average, and was about as often too wide as too narrow.", "r²SCAN+U can choose the wrong magnetic order, or give one to a crystal that really has none."], "caution": "The crystal's structure or ground state is in some doubt; see the notes after the results.", "structure": {"cell": {"a": 9.055, "b": 6.736, "c": 7.344, "beta": 112.31}, "sites": [["Co", "4i", 0.3334, 0, 0.3306], ["Nb", "2a", 0, 0, 0], ["Nb", "2c", 0, 0, 0.5], ["Nb", "4i", 0.3342, 0, 0.8138], ["O", "4g", 0, 0.3057, 0], ["O", "4i", 0.0892, 0, 0.2912], ["O", "4i", 0.2209, 0, 0.02], ["O", "4i", 0.4333, 0, 0.638], ["O", "8j", 0.1676, 0.1896, 0.6605]], "relaxed_in": "r²SCAN+U (U = 2.3 eV on Co)", "starting_structure": "a calculated one from the Materials Project"}, "values": {"filled_shells": {"Co 3d": {"electrons_per_atom": 7.1, "centre_eV": -2.47, "lower_mark_eV": -5.3, "upper_mark_eV": -0.3}, "Nb 4d": {"electrons_per_atom": 2.5, "centre_eV": -4.62, "lower_mark_eV": -6.1, "upper_mark_eV": -2.2}, "O 2p": {"electrons_per_atom": 4.9, "centre_eV": -3.35, "lower_mark_eV": -5.7, "upper_mark_eV": -1.3}}, "shares_within_0.3_eV_of_the_valence_band_top_percent": {"Co 3d": 71, "O 2p": 24, "Nb 4d": 3, "the rest": 1}, "shares_within_0.3_eV_of_the_conduction_band_bottom_percent": {"Nb 4d": 77, "O 2p": 15, "Co 3d": 3, "the rest": 5}, "shares_of_the_highest_filled_state_percent": {"Co 3d": 66, "O 2p": 32, "Nb 4d": 1, "the rest": 1}, "shares_of_the_lowest_empty_state_percent": {"Nb 4d": 71, "O 2p": 13, "Co 3d": 5, "the rest": 10}}, "ground_state": {"method": "r²SCAN+U", "program": "our DFT code", "energy_above_hull_meV_per_atom": 51, "magnetic_order": "antiferromagnetic"}, "notes_on_the_results": {"notes": ["The remaining notes are on the crystal's structure and ground state.", "The crystal lies 51 meV per atom above another structure of this formula, a measured one (COD 8103680) in space group Pbcn.", "The electrons with a U may settle in several states, and this is the lowest that a search found in this cell."]}, "run_times": {"this_property": ["Our DFT code, r²SCAN+U single point with density of states (36 atoms, 60 k-points, 480-point k-mesh for the density of states, spin-polarised): 12 min on 16 vCPUs (Intel Xeon)."]}}